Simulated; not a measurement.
{"formula": "C28H29NO5", "space_group": "P1", "property": "spin–orbit splittings at the band edges", "method": {"name": "r²SCAN with spin–orbit coupling", "program": "dft", "known_error": "In our tests on 11 semiconductors with no atom heavier than tellurium, r²SCAN's split-off energies were typically 5% under the measured ones (in Carrier and Wei, arXiv:cond-mat/0403409), while its gaps are usually too narrow, and its spin splittings have had only one test against measurement (Sakano et al., arXiv:1205.3005)."}, "notes": ["The bands, and so the gap, were made self-consistent with spin–orbit coupling, with no atom moved.", "Coordinates of k are in the reciprocal axes of the conventional cell.", "The remaining notes are on the crystal's structure and ground state.", "In a crystal of molecules, the gap in r²SCAN+rVV10 was typically 35 to 45% narrower than by G₀W₀ in our tests."], "values": {"r²SCAN_gap_without_the_coupling_eV": 3.45, "r²SCAN_gap_with_the_coupling_eV": 3.45, "valence_top_at": "zone-boundary point k = (0, 0.5, 0)", "conduction_bottom_at": "zone-boundary point k = (0.5, 0, 0)", "valence_spin_splitting_meV": 0, "valence_spin_splitting_coefficient_α_eV_Å": "under 0.05", "conduction_spin_splitting_meV": 0, "conduction_spin_splitting_coefficient_α_eV_Å": "under 0.05"}, "structure": {"cell": {"a": 7.778, "b": 7.864, "c": 10.815, "alpha": 74.12, "beta": 74.99, "gamma": 62.08}, "sites": [["C", "1a", 0, 0, 0], ["C", "1a", 0.0009, 0.8338, 0.8576], ["C", "1a", 0.057, 0.4991, 0.0689], ["C", "1a", 0.0635, 0.8202, 0.1119], ["C", "1a", 0.0977, 0.9274, 0.8725], ["C", "1a", 0.1044, 0.8395, 0.4003], ["C", "1a", 0.1357, 0.0027, 0.3258], ["C", "1a", 0.2029, 0.7355, 0.5085], ["C", "1a", 0.2579, 0.0602, 0.3603], ["C", "1a", 0.2791, 0.7274, 0.1171], ["C", "1a", 0.294, 0.3074, 0.8228], ["C", "1a", 0.3249, 0.7947, 0.5413], ["C", "1a", 0.3401, 0.2695, 0.9579], ["C", "1a", 0.353, 0.958, 0.4683], ["C", "1a", 0.5407, 0.4701, 0.2202], ["C", "1a", 0.5653, 0.327, 0.3467], ["C", "1a", 0.6631, 0.7269, 0.7546], ["C", "1a", 0.6611, 0.5481, 0.8175], ["C", "1a", 0.7666, 0.7462, 0.6295], ["C", "1a", 0.7663, 0.387, 0.7554], ["C", "1a", 0.8161, 0.7453, 0.2255], ["C", "1a", 0.8461, 0.5799, 0.3431], ["C", "1a", 0.8462, 0.8468, 0.977], ["C", "1a", 0.8708, 0.5856, 0.5667], ["C", "1a", 0.8721, 0.4052, 0.6315], ["C", "1a", 0.912, 0.8673, 0.2433], ["C", "1a", 0.9553, 0.7037, 0.0952], ["C", "1a", 0.9688, 0.5991, 0.4263], ["H", "1a", 0.004, 0.13, 0.0139], ["H", "1a", 0.0328, 0.7513, 0.7829], ["H", "1a", 0.0653, 0.0857, 0.2406], ["H", "1a", 0.1177, 0.479, 0.4199], ["H", "1a", 0.1367, 0.3579, 0.8237], ["H", "1a", 0.1828, 0.6086, 0.5672], ["H", "1a", 0.228, 0.9384, 0.8128], ["H", "1a", 0.2787, 0.1869, 0.3004], ["H", "1a", 0.2948, 0.161, 0.0248], ["H", "1a", 0.3416, 0.4164, 0.7587], ["H", "1a", 0.3732, 0.1727, 0.7825], ["H", "1a", 0.4004, 0.7117, 0.6248], ["H", "1a", 0.4487, 0.0023, 0.4955], ["H", "1a", 0.4773, 0.4011, 0.4287], ["H", "1a", 0.4955, 0.2242, 0.9574], ["H", "1a", 0.5229, 0.2129, 0.3472], ["H", "1a", 0.5863, 0.5828, 0.2167], ["H", "1a", 0.5824, 0.8518, 0.8036], ["H", "1a", 0.5779, 0.5357, 0.9141], ["H", "1a", 0.6238, 0.399, 0.1361], ["H", "1a", 0.7196, 0.2574, 0.36], ["H", "1a", 0.6615, 0.8276, 0.2131], ["H", "1a", 0.7032, 0.5964, 0.4004], ["H", "1a", 0.7141, 0.8334, 0.9745], ["H", "1a", 0.7664, 0.8864, 0.58], ["H", "1a", 0.7674, 0.2468, 0.8042], ["H", "1a", 0.8216, 0.0246, 0.2333], ["H", "1a", 0.9177, 0.4357, 0.3163], ["H", "1a", 0.9548, 0.2785, 0.5837], ["O", "1a", 0.2415, 0.4515, 0.0085], ["O", "1a", 0.3332, 0.5651, 0.2072], ["O", "1a", 0.3919, 0.7943, 0.0486], ["O", "1a", 0.7997, 0.0319, 0.0063], ["O", "1a", 0.9734, 0.3932, 0.0946], ["N", "1a", 0.98, 0.785, 0.3669]], "relaxed_in": "r²SCAN+rVV10", "starting_structure": "a measured one from the Crystallography Open Database"}, "ground_state": {"method": "r²SCAN+rVV10", "program": "dft", "energy_above_hull_meV_per_atom": 205, "magnetic_order": "none"}, "notes_on_the_results": {"notes": ["Without the coupling, neither edge is a threefold level that lies clear of the other bands, so no split-off energy is given.", "Spins at the valence edge: the band's two branches lie within 1 meV of each other. Near the zone-boundary point k = (0, 0.5, 0) they have no splitting that is linear in k, or one with a coefficient under 0.05 eV Å.", "Spins at the conduction edge: the band's two branches lie within 1 meV of each other. Near the zone-boundary point k = (0.5, 0, 0) they have no splitting that is linear in k, or one with a coefficient under 0.05 eV Å.", "The remaining notes are on the crystal's structure and ground state.", "Its volume ends 6% smaller than in the measured structure from which it began. The calculation leaves out thermal and zero-point expansion."]}, "run_times": {"this_property": ["r²SCAN single point, 2 runs (63 atoms): 9 s (18 k-points) and 24 s (80 k-points) on 16 vCPUs (AMD EPYC).", "r²SCAN single point with band energies, 2 runs (63 atoms, 18 k-points): 22 s (bands at 59 k-points) and 44 s (bands at 89 k-points) on 16 vCPUs.", "r²SCAN+SOC single point with band energies (63 atoms, 18 k-points, with a search for the band edges over many further k-points): 1.8 min on 16 vCPUs (AMD EPYC).", "Together these used 55 vCPU-minutes."]}}